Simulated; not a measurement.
{"property": "adsorption energy beyond DFT", "adsorbate": "AlMe2Cl", "adsorbate_name": "chlorodimethylaluminium", "adsorbate_formula": "C2H6AlCl", "surface": "bare hexagonal La₂O₃(0001)", "series": ["Adsorption of the methylaluminium chlorides on bare hexagonal La₂O₃(0001), changing the number of Cl", "Adsorption of compounds of Al on bare hexagonal La₂O₃(0001), changing the ligands", "Adsorption of AlMe2Cl on bare oxides, changing the oxide", "Adsorption of AlMe2Cl on hexagonal La₂O₃(0001), changing how the surface is ended"], "definition": "The energy of the slab with one adsorbate, less those of the relaxed clean slab and the free adsorbate, so that a negative one means binding. It has no zero-point, thermal or spin–orbit term.", "slab": "The slab was cut from the bulk crystal, with 2 layers of five planes, of which the lowest is held. Its back is bare and relaxed. Its cell has 54 O and 36 La, and one adsorbate on one side, which is 0.83 per nm².", "structures": "A value beyond DFT is from single points on r²SCAN+rVV10's lattice and structures, and not at its own minimum. The structure with the adsorbate is the lowest found in which it stays whole, from poses that learned potentials proposed. Its Al is bonded to 1 O of the surface; its Cl is bonded to 1 La of the surface; 2 of its C are each bonded to 1 La of the surface.", "methods": {"RPA": "Exact exchange and the RPA's correlation on PBEsol's orbitals, with PAW, cutoffs of 570 eV for the orbitals and 200 eV for the response, and the DFT code's own corrections for that cutoff and for the mesh. It takes the whole slab, without spin, in a cell 24 Å high, with the Γ point, and the free adsorbate in a box. rSE adds renormalised single excitations.", "the functionals": "Plane-wave PAW DFT, with a dipole correction and Gaussian smearing of 0.01 eV, extrapolated to none. r²SCAN+rVV10 relaxed the slabs at a cutoff of 570 eV with the Γ point. rev-vdW-DF2, RPBE-D3, HSE06-D3 and ωB97M-V are self-consistent single points on those structures, at 510 eV (570 for ωB97M-V). D3 is the dftd3 library's, with zero damping for RPBE and Becke–Johnson damping for HSE06. The free adsorbate is in a box, at Γ, relaxed from a conformer that the learned potential OrbMol chose. The DFT code's cutoffs are the middle of a smooth edge, and its single points have its search for lower electronic states. The slab's runs have no spin, and that with the adsorbate was tested for a magnetic state."}, "known_errors": {"beyond DFT": "This sort of face and adsorbate is unchecked against measurements. Against 13 measured energies of small molecules on bare TiO₂, RPA+rSE erred by 0.23 eV (29%) on average, nearly all by binding too strongly, which missed our marks; RPA erred by 0.06 eV (8%) on average, which met our marks; r²SCAN+rVV10 erred by 0.14 eV (18%) in the same cases. rSE can overshoot in bonds to a metal with an empty d shell. In 76 adsorptions on covalent faces, mostly weak ones (with a median of 0.4 eV), correcting a cluster to CCSD(T) moved RPA+rSE by 0.03 eV (6%) on average, and the RPA alone lay 0.09 eV (17%) from the result. In tests of convergence alone, a finer mesh or a higher response cutoff moved the RPA by 0.01 eV (1%) on average.", "the functionals": "Against 25 measured energies of small molecules on bare MgO, TiO₂ and ZnO, r²SCAN+rVV10 passed our check. It missed them by 0.12 eV on average (20% of their mean), always binding too strongly, and changes between like cases by 0.08 eV (23%). The other methods' errors in the energies were 9% in rev-vdW-DF2, 17% in RPBE-D3, 24% in HSE06-D3 and 19% in ωB97M-V. None of those adsorbates had Al or Cl, so this case counts as unchecked. In 76 adsorptions of molecules on silicon and, less often, its oxide and nitride, mostly weak ones, the mean differences from our values corrected to CCSD(T) were 8% (0.05 eV) for r²SCAN+rVV10, 10% for rev-vdW-DF2, 12% for ωB97M-V, 15% for RPBE-D3 and 17% for HSE06-D3. In 70 random cases, two searches that were at least as thorough as this one differed by over 0.05 eV in five (by up to 1.2 eV, or about 50%), and in a sixth only one of them found a minimum with the molecule whole. So a lower structure is missed in a few per cent or more. In 25 cases, 1.3 to 2 times the area moved the energy by 0.02 eV on average (1%), and 0.19 at most. In 27 cases on nine crystalline faces, a slab half as thick again moved it by 0.01 eV on average (1%) and 0.08 at most, but on rutile TiO₂(110) the thickness moved it by up to 0.3 eV (12%)."}, "notes": ["The energies count from a single molecule, but its vapour can be largely dimers or larger clusters, from which it would bind less strongly."], "adsorption_energy_eV": {"RPA+rSE": -2.66, "RPA": -2.63, "r²SCAN+rVV10": -2.87, "rev-vdW-DF2": -2.46, "RPBE-D3": -2.26, "HSE06-D3": -3.17, "ωB97M-V": -2.9}, "agreement": "All the methods agree on the sign.", "parts_of_RPA+rSE_eV": {"without_correlation": -1.83, "RPA_correlation": -0.8, "single_excitations": -0.03}, "structure": {"about": "In Å, from the slab's nearest atom, with z along the outward normal.", "cell_ang": [[11.786, 0.0, 0.0], [-5.893, 10.207, 0.0], [0.0, 0.0, 31.0]], "adsorbate": ["Al 0.00 -0.11 1.78", "C -1.70 -0.95 2.35", "H -2.61 -0.44 2.03", "H -1.73 -0.94 3.44", "H -1.80 -2.01 2.07", "C 1.69 -0.96 2.35", "H 1.79 -2.01 2.07", "H 1.73 -0.95 3.45", "H 2.61 -0.44 2.03", "Cl 0.00 2.06 2.30"], "nearest_atoms_of_the_slab": ["O 0.00 0.00 0.00", "O -3.96 0.04 -0.22", "O 3.96 0.04 -0.22", "O 1.97 -3.39 -0.23", "O -1.97 -3.39 -0.23", "La -2.04 -1.13 -0.77", "La 2.03 -1.13 -0.77", "La 0.00 2.36 -0.74", "O -1.99 3.46 -0.31", "O 1.99 3.46 -0.31"]}, "run_times": ["the RPA on PBEsol's orbitals, in the DFT code, 2 runs (90 to 100 atoms): 56 to 57 s each on one H200.", "the RPA on PBEsol's orbitals, for the free adsorbate, in the DFT code (10 atoms): 28 s on one H100."]}